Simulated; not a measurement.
{"formula": "MnCo4Al5", "space_group": "P4/mmm", "property": "magnetic ground state among collinear orders", "method": {"name": "r²SCAN", "program": "dft", "known_error": "On metals of V to Ni other than oxides and halides in our tests, it told rightly whether a magnet has a net moment or is an antiferromagnet in 82 of 96, made strong magnets' net moments 14% too large on average, and gave moments to 13 of 22 that have no magnetic order. Its competing phases and elements may have used one too. Put on one zero, their energies agreed within 0.13 meV per atom in nine of ten, but about one magnetic run in fifty ended in another state."}, "notes": ["The moments are spins alone, and a site's is that within a sphere whose radius is about 0.4 of its atom's shortest bond.", "A label such as Co1 counts that element's sites, in the structure's order.", "r²SCAN puts the magnetic metals Cr, Fe and Co too low in energy beside many of their compounds, so one that has been made can seem unstable, most of all where that element is among its competing phases.", "r²SCAN can give a metal moments that are too large, or that the real one lacks, and can choose the wrong order."], "caution": "Some of these results are doubtful; see the notes after them.", "structure": {"cell": {"a": 2.855, "c": 14.416}, "sites": [["Mn", "1a", 0, 0, 0], ["Co", "2g", 0, 0, 0.2081], ["Co", "2g", 0, 0, 0.403], ["Al", "1d", 0.5, 0.5, 0.5], ["Al", "2h", 0.5, 0.5, 0.1136], ["Al", "2h", 0.5, 0.5, 0.306]], "relaxed_in": "r²SCAN", "starting_structure": "a calculated one from the Alexandria database"}, "values": {"magnetic_order": "antiferromagnetic", "kind_of_order_is_decided_in_this_method": true, "net_moment_μB_per_formula_unit": 0.0, "site_moments_μB": {"Mn": [2.74, -2.74], "Co1": [0.67, -0.67], "Co2": [0.51, -0.51]}, "list_of_orders": [{"order": "the ground state's order (spins opposed in none of the Mn–Mn pairs at 2.85 Å and all at 14.44 Å)", "energy_meV_per_magnetic_atom": -5.3}, {"order": "parallel spins on Mn with Co1 opposed", "energy_meV_per_magnetic_atom": 0}, {"order": "parallel spins", "energy_meV_per_magnetic_atom": 30}, {"order": "spins opposed in all of the Mn–Mn pairs at 2.85 Å and none at 14.44 Å", "energy_meV_per_magnetic_atom": 36}]}, "ground_state": {"method": "r²SCAN", "program": "dft", "energy_above_hull_meV_per_atom": 10}, "notes_on_the_results": {"notes": ["By their coarse meshes of k-points, the list's energies can be several meV off.", "Spins are opposed in all of the Co2–Co2 pairs at 2.80 Å and in all of the Co1–Co2 pairs at 2.81 Å. The spins form alternating (001) layers, 2.8 to 3.0 Å apart.", "This is the lowest state found from 25 collinear starts. The list's distances and energies, per Mn or Co atom, are from rougher runs with fewer k-points, on the structure relaxed from parallel spins. With the two compared states relaxed and with the full k-points, this state lies 5.9 meV per Mn or Co atom below the state whose large Mn spins are parallel. The list leaves out further states, from +26 up."]}}